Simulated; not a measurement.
{"formula": "RbPbP", "space_group": "P3m1", "property": "refractive index and optical absorption", "method": {"name": "r²SCAN+rVV10 by independent particles, moved to HSE06's gap, without excitons, local fields, phonons or spin–orbit coupling", "program": "dft", "known_error": "In our tests on 54 crystals with direct gaps over 1.2 eV, it missed the refractive index measured below the gap by 3% on average, while Abbe numbers were about a quarter too high, and absorption near the edge was often only half the measured."}, "notes": ["If p, d or f levels of Pb form a band edge, spin–orbit coupling mixes them, which can shrink the spread between polarisations.", "Coordinates of k are in the reciprocal axes of the conventional cell.", "The remaining notes are on the crystal's structure and ground state.", "With spin–orbit coupling a gap in r²SCAN+rVV10 is usually too narrow, so it needn't be nearer the real one than the gap without."], "caution": "Some of these results are doubtful; see the notes after them.", "structure": {"cell": {"a": 4.173, "c": 6.526}, "sites": [["Rb", "1a", 0, 0, 0], ["Pb", "1b", "1/3", "2/3", 0.4598], ["P", "1c", "2/3", "1/3", 0.6599]], "relaxed_in": "r²SCAN+rVV10", "starting_structure": "a calculated one from the Alexandria database"}, "values": {"refractive_index_at_long_wavelengths": 3.09, "electronic_permittivity": 9.54, "refractive_index_at_589_nm": 3.5, "refractive_index_at_589_nm_by_polarisation": {"across c": 3.81, "along c": 2.75}, "birefringence_at_long_wavelengths": 0.362, "birefringence_at_589_nm": 1.062, "abbe_number": null, "onset_of_direct_absorption_at_1_per_μm_eV": 0.99, "onset_above_band_gap_eV": 0.11, "onset_of_direct_absorption_at_10_per_μm_eV": 1.78, "direct_absorption_at_589_nm_per_μm": 20, "efficiency_of_an_ideal_solar_cell_0.5_μm_thick_by_direct_absorption_percent": 25.4}, "ground_state": {"method": "r²SCAN+rVV10", "program": "dft", "energy_above_hull_meV_per_atom": 34, "magnetic_order": "none"}, "notes_on_the_results": {"notes": ["Every transition is moved up by 0.15 eV, which makes the least direct gap 0.99 eV, as in HSE06. The band gap in HSE06 is 0.89 eV, and without phonons nothing is absorbed between the two.", "The transition across r²SCAN+rVV10's least direct gap, at a point near k = (0.01, 0.01, 0.5), is allowed: its Kane energy 2|p|²/m is 1.64 eV, as a mean over polarisations (0.47 across c and 4.0 along c).", "Some polarisation reaches 1 per μm at 0.99 eV, and at 1.12 eV all of them do, a spread of 0.14 eV. By axis, it is first reached at 1.12 eV across c and 0.99 eV along c.", "Up to 8 eV, the mean ε₂, smoothed by 0.1 eV, has peaks of 9.4 at 2.8 eV, 13 at 3.7 eV and 13 at 4.4 eV.", "Light of 589 nm lies above the direct gap, so the index there is the real part of a complex one, which we haven't tested and which can change fast with the wavelength. The mean index doesn't rise from 656 nm to 486, where it is 3.69 and 3.58, so it has no Abbe number.", "Sunlight (AM1.5G) offers 52.1 mA/cm² above the band gap of 0.89 eV, of which a film 500 nm thick on a mirror, with no reflection at its front, absorbs 46.0 by direct transitions. With only the radiative loss of a perfect absorber with that gap, a film's efficiency would be 25.4%.", "Spin–orbit coupling, which is left out, narrows the least direct gap by 0.19 eV, and may move the onsets by as much.", "The onsets share the error of HSE06's gap. In our tests on 27 semiconductors to which it gave under 1 eV, HSE06 missed the measured gap by 0.2 eV on average.", "The remaining notes are on the crystal's structure and ground state.", "Spin–orbit coupling narrows the gap in r²SCAN+rVV10 little, if at all. In our tests on such compounds of Pb, Bi or Po, that gap was typically 20 to 30% narrower than HSE06's, which may itself be too wide."]}, "run_times": {"this_property": ["HSE06 single point with band energies (3 atoms, 196 k-points, bands at 3 k-points): 8 s on 16 vCPUs (AMD EPYC).", "r²SCAN+rVV10 single point with independent-particle optics (3 atoms, 450 k-points, 32 bands, k·p interpolation between the k-points): 24 s on 4 vCPUs (Intel Xeon).", "r²SCAN+rVV10 single point with independent-particle optics (3 atoms, 450 k-points, 1 k-point for the optics, 6 empty bands): 18 s on 4 vCPUs (Intel Xeon).", "Together these used 4.9 vCPU-minutes."]}}